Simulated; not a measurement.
{"formula": "CePO4", "space_group": "P2_1/c", "property": "relaxed structure and ground state", "method": {"name": "r²SCAN+rVV10", "program": "dft", "in_general": "The crystal is relaxed with density functional theory in a plane-wave PAW code, using r²SCAN+rVV10, with spin. That is r²SCAN, a meta-GGA functional, with the nonlocal rVV10 term for dispersion forces. DFT starts from a learned potential's guess (PET-MAD or PET-OMat) where that lies near the starting structure, and from the starting structure too where the guess goes far. A few collinear magnetic orders are tried wherever a moment survives, and the relaxation keeps the starting symmetry unless such an order lowers it. All this is at 0 K, for perfectly ordered crystals, without zero-point energy, spin–orbit coupling or a Hubbard U."}, "notes": ["r²SCAN leaves the 4f electron of trivalent Ce at the Fermi level, which can make an insulator a metal. A partly filled 4f shell has several states in r²SCAN, and a calculation can end in one that is up to 0.1 eV per atom above the lowest."], "caution": "Some of these results are doubtful; see the notes after them.", "structure": {"cell": {"a": 6.457, "b": 7.014, "c": 8.196, "beta": 126.47}, "sites": [["Ce", "4e", 0.1813, 0.1597, 0.2832], ["P", "4e", 0.3082, 0.664, 0.1948], ["O", "4e", 0.116, 0.6675, 0.6173], ["O", "4e", 0.1946, 0.5066, 0.2504], ["O", "4e", 0.3309, 0.6075, 0.0243], ["O", "4e", 0.4153, 0.2149, 0.1275]], "relaxed_in": "r²SCAN+rVV10", "starting_structure": "a measured one from the Crystallography Open Database", "before_relaxation": {"space_group": "P2_1/c", "cell": {"a": 6.465, "b": 7.016, "c": 8.215, "beta": 126.52}, "sites": [["Ce", "4e", 0.1817, 0.1591, 0.2818], ["P", "4e", 0.3077, 0.6635, 0.1953], ["O", "4e", 0.1171, 0.668, 0.6189], ["O", "4e", 0.195, 0.5055, 0.2492], ["O", "4e", 0.3297, 0.6054, 0.0255], ["O", "4e", 0.416, 0.2164, 0.1268]]}}, "values": {"volume_Å3_per_atom": 12.44, "density_g_per_cm3": 5.23, "formation_energy_eV_per_atom": -3.289, "cohesive_energy_eV_per_atom": 6.5, "band_gap_eV": 0.94, "least_direct_gap_eV": 0.94, "magnetic_order": "ferromagnetic", "net_spin_moment_μB_per_formula_unit": 1.0, "largest_atomic_spin_moment_μB": 0.95}, "measured": ["Measured at an unlisted temperature: a = 6.465 Å, b = 7.016 Å, c = 8.215 Å and β = 126.52° (Ni et al., American Mineralogist 80, 21, 1995; COD 9001648). The relaxed volume is 0.3% smaller. In the measured cell, the relaxed fractional coordinates put every atom within 0.03 Å of its measured place."], "notes_on_the_results": {"notes": ["Relaxed CePO₄: space group P2_1/c, 24 atoms in the primitive cell, 12.44 Å³ per atom, 5.23 g/cm³", "Neighbours: Ce has 9 O at 2.44 to 2.77 Å [1 more O at 3.17 Å]. P has 4 O (1 at 1.53, 2 at 1.54 and 1 at 1.55 Å). O1 has 1 P at 1.55 Å and 3 Ce (1 at 2.57, 1 at 2.64 and 1 at 2.77 Å). O2 has 1 P at 1.54 Å and 2 Ce at 2.46 and 2.51 Å. O3 has 1 P at 1.54 Å and 2 Ce at 2.47 and 2.58 Å. O4 has 1 P at 1.53 Å and 2 Ce at 2.44 and 2.52 Å.", "Formation energy: −3.289 eV per atom, from fcc Ce (space group Fm-3m), black P (space group Cmce; measured enthalpies usually start from red P or else from white P, which lies higher) and O₂ molecules.", "Magnetism: undecided, since the lowest states are too close to rank with confidence. One has opposed spins and no net moment, and the results here are for another, which is ferromagnetic, with a net moment of 1.00 μB per formula unit (μ₀M = 0.156 T). The moments within atomic spheres, whose radii are about 0.4 of each atom's shortest bond and so grow with it, are Ce 0.95 μB.", "This is the lowest state found from 14 collinear starts. On the structure relaxed from parallel spins, rougher runs with fewer k-points give the states these energies in meV per Ce, by the share of Ce–Ce pairs that are opposed: half at 4.07 Å, none at 4.15 Å, half at 4.37 Å and half at 5.35 Å, −1.7; half at 4.07 Å, none at 4.15 Å, none at 4.37 Å and half at 5.35 Å, −0.7; none at 4.07 Å, all at 4.15 Å, none at 4.37 Å and all at 5.35 Å, −0.7; half at 4.07 Å, all at 4.15 Å, none at 4.37 Å and half at 5.35 Å, −0.7; all at 4.07 Å, all at 4.15 Å, none at 4.37 Å and none at 5.35 Å, −0.4; parallel, 0. With each relaxed and with the full k-points, the lowest of them no longer lies lower. The gap depends on the order: in r²SCAN+rVV10 and on the same k-points, the other state, with opposed spins and no net moment, has a gap that is 0.06 eV wider. In the rougher runs, an opposed order at −0.4 meV per Ce has a gap in r²SCAN+rVV10 that is 0.12 eV wider than parallel spins'. The list leaves out further states, from −0.4 up.", "Band gap (r²SCAN+rVV10): 0.94 eV, direct, at the zone-boundary point k = (0.5, 0, 0). Both edges belong to the majority spin. Here k is in the reciprocal axes of the conventional cell."]}, "run_times": {"this_calculation": ["The learned potential PET-MAD, first guess at the structure, which DFT may not use (24 atoms): 14 s on 4 vCPUs (AMD EPYC).", "r²SCAN+rVV10 single point, 21 runs (spin-polarised): from 24 s (24 atoms, 40 k-points, light settings) to 15 min (48 atoms, 72 k-points) on 16 vCPUs, summing to 65 min.", "r²SCAN+rVV10 single point (24 atoms, 40 k-points, light settings): 70 s on 4 vCPUs (Intel Xeon).", "r²SCAN+rVV10 single point (48 atoms, 72 k-points, spin-polarised): 26 min on 32 vCPUs (Intel Xeon).", "r²SCAN+rVV10 relaxation, 2 runs (spin-polarised): 7.0 min (24 atoms, 60 k-points, 8 steps) and 15 min (48 atoms, 72 k-points, 2 steps) on 16 vCPUs (Intel Xeon).", "r²SCAN+rVV10 single point, with its SCF unconverged (48 atoms, 72 k-points, spin-polarised): 8.7 min on 16 vCPUs (AMD EPYC).", "r²SCAN+rVV10 single point with band energies, 2 runs (24 atoms, 144 k-points, spin-polarised): 4.5 min (bands at 35 k-points) and 5.2 min (bands at 162 k-points) on 16 vCPUs (AMD EPYC).", "Together these used 42 vCPU-hours."]}}